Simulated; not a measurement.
{"formula": "AgZn2GaSe4", "space_group": "Pm", "property": "Seebeck coefficient against doping and temperature", "of": {"carriers": "holes"}, "method": {"name": "Boltzmann equation at a constant relaxation time, on r²SCAN's bands with spin–orbit coupling", "program": "The DFT code and BoltzTraP2 26.3.1", "known_error": "In our tests on six undoped semimetals at 300 K, it had the wrong sign in four, and missed the measured coefficients by 9 to 177 μV/K. In later tests with the DFT code on ScAs and WSi₂, whose bands overlap by over 1 eV, it had the right signs, and missed their small coefficients by up to 7 μV/K. In our tests on 18 doped crystals with gaps under 1 eV in r²SCAN, it missed 76 measured coefficients by 24 μV/K in the median, and nine in ten by under 100."}, "notes": ["BoltzTraP2 interpolated the bands from 310 k-points that symmetry leaves distinct, and misses further points near the edges by about 1 meV.", "The undoped values hang on the gap, and the coefficient above all on the assumption that electrons and holes have the same relaxation time.", "Each mass is that of one parabolic band with as many holes and the same conductivity or Seebeck coefficient. Those are of the holes alone, and count the undoped crystal's own among them.", "The values without an axis are for grains of all orientations side by side. In so low a symmetry the axes are the conductivity's principal ones, which are found anew at each doping and temperature.", "While one sign of carrier conducts, the coefficient depends on how the relaxation time changes with energy, and not on its length. The second set of values has scattering in proportion to the density of states, which in doped crystals missed measurements by more, nearly always falling short, and sometimes had the wrong sign.", "The highest power factor is sought among the dopings of 10¹⁷ to 10²¹ per cm³ that give the coefficient the carriers' own sign, and leave the Fermi level within 0.5 eV of the gap.", "Doping only moves the Fermi level in the static crystal's bands, which is crude at 10²¹ per cm³. Phonon drag and polarons are left out, and whether the crystal can be so doped or so heated isn't calculated.", "The remaining notes are on the crystal's structure and ground state.", "r²SCAN puts Cu's and Ag's filled d levels too high, so such a compound's gap is typically 0.6 to 1.1 eV too narrow, and can close."], "caution": "Some of these results are doubtful; see the notes after them.", "structure": {"cell": {"a": 6.748, "b": 4, "c": 7.11, "beta": 89.78}, "sites": [["Ag", "1a", 0, 0, 0], ["Zn", "1a", 0.4991, 0, 0.3402], ["Zn", "1b", 0.0354, 0.5, 0.4972], ["Ga", "1b", 0.4967, 0.5, 0.8173], ["Se", "1a", 0.1427, 0, 0.3367], ["Se", "1a", 0.6165, 0, 0.9944], ["Se", "1b", 0.1497, 0.5, 0.8144], ["Se", "1b", 0.6512, 0.5, 0.4992]], "relaxed_in": "r²SCAN", "starting_structure": "a calculated one from the Materials Project"}, "values": {"net_doping_per_cm3": [1e+18, 1e+19, 1e+20, 1e+21], "seebeck_coefficient_microvolt_per_K": {"300 K": [-18, 182, 110, 32], "600 K": [-52, 21, 172, 66], "900 K": [-61, -34, 152, 97]}, "seebeck_coefficient_with_scattering_by_density_of_states_microvolt_per_K": {"300 K": [-114, -136, 25, 18], "600 K": [-83, -102, -98, 28], "900 K": [-74, -83, -121, 17]}, "seebeck_coefficient_by_axis_microvolt_per_K": {"best conducting": {"300 K": [49, 202, 105, 32], "600 K": [11, 95, 177, 63], "900 K": [-5, 32, 184, 90]}, "second": {"300 K": [-117, 114, 128, 31], "600 K": [-119, -81, 164, 86], "900 K": [-120, -108, 89, 134]}, "third": {"300 K": [-114, 115, 123, 28], "600 K": [-114, -79, 152, 55], "900 K": [-105, -97, 67, 77]}}, "conductivity_over_relaxation_time_1e18_per_ohm_m_s": {"300 K": [0.44, 0.66, 4.1, 23], "600 K": [1.6, 1.4, 3.6, 22], "900 K": [3.1, 2.9, 3.7, 21]}, "conductivity_over_relaxation_time_by_axis_1e18_per_ohm_m_s": {"best conducting": {"300 K": [0.79, 1.5, 9.5, 52], "600 K": [2.4, 2.4, 8.1, 49], "900 K": [4.5, 4.4, 7.7, 46]}, "second": {"300 K": [0.31, 0.26, 1.6, 10], "600 K": [1.3, 1.0, 1.6, 10], "900 K": [2.8, 2.5, 2.0, 11]}, "third": {"300 K": [0.23, 0.2, 1.2, 6.9], "600 K": [0.99, 0.77, 1.1, 6.5], "900 K": [2.0, 1.7, 1.4, 5.9]}}, "undoped_seebeck_coefficient_microvolt_per_K": {"300 K": -56, "600 K": -59, "900 K": -64}, "undoped_seebeck_coefficient_with_scattering_by_density_of_states_microvolt_per_K": {"300 K": -101, "600 K": -81, "900 K": -73}, "undoped_seebeck_coefficient_by_axis_microvolt_per_K": {"best conducting": {"300 K": 2, "600 K": 1, "900 K": -9}, "second": {"300 K": -130, "600 K": -122, "900 K": -120}, "third": {"300 K": -129, "600 K": -116, "900 K": -106}}, "undoped_conductivity_over_relaxation_time_1e18_per_ohm_m_s": {"300 K": 0.48, "600 K": 1.6, "900 K": 3.1}, "undoped_conductivity_over_relaxation_time_by_axis_1e18_per_ohm_m_s": {"best conducting": {"300 K": 0.81, "600 K": 2.4, "900 K": 4.5}, "second": {"300 K": 0.37, "600 K": 1.4, "900 K": 2.9}, "third": {"300 K": 0.28, "600 K": 1.0, "900 K": 2.0}}, "undoped_carriers_of_each_sign_per_cm3": {"300 K": 1.6e+18, "600 K": 7.3e+18, "900 K": 1.8e+19}, "fermi_level_below_the_valence_band_top_eV": {"300 K": [-0.05, -0.01, 0.08, 0.28], "600 K": [-0.11, -0.07, 0.04, 0.27], "900 K": [-0.16, -0.14, -0.01, 0.25]}, "conductivity_mass_in_electron_masses": {"300 K": [0.49, 0.51, 0.69, 1.2], "600 K": [0.73, 0.73, 0.82, 1.3], "900 K": [0.92, 0.92, 0.98, 1.4]}, "seebeck_mass_in_electron_masses": {"300 K": [0.72, 0.74, 0.88, 1.1], "600 K": [0.91, 0.92, 0.98, 1.1], "900 K": [1.0, 1.0, 1.1, 1.2]}, "highest_power_factor_over_relaxation_time_1e10_W_per_m_K2_s": {"300 K": 5.0, "600 K": 13, "900 K": 21}, "doping_at_that_power_factor_per_cm3": {"300 K": 8e+19, "600 K": 3e+20, "900 K": 5e+20}, "seebeck_coefficient_at_that_power_factor_microvolt_per_K": {"300 K": 121, "600 K": 125, "900 K": 128}, "gap_of_these_bands_eV": 0.03}, "ground_state": {"method": "r²SCAN", "program": "dft", "energy_above_hull_meV_per_atom": 57, "magnetic_order": "none"}, "notes_on_the_results": {"notes": ["The undoped crystal's own electrons and holes change the coefficient by 10 μV/K or more up to 10¹⁹ per cm³ at 300 K, up to 10²⁰ at 600 K and up to 10²⁰ at 900 K, and the second set's often at heavier doping and lower temperature too. Those values, of which some even have their sign reversed, hang on the gap, and on giving electrons and holes the same relaxation time. r²SCAN usually makes a gap too narrow. HSE06 gives these bands a gap of 0.53 eV.", "The bands have a gap of 0.03 eV, against a gap or overlap of under 0.05 eV without spin–orbit coupling. A narrow gap or an overlap can change much with the method, and these results with it.", "Within 0.3 eV of their top, the valence bands have maxima at Γ (one valley).", "If the real crystal has a gap, even HSE06 may leave it too narrow or closed, since the structure was relaxed without one, which can move the bonds that set it.", "The remaining notes are on the crystal's structure and ground state.", "Another structure of this formula, one from the Materials Project in space group I-42m, lies 48 meV per atom below the crystal."]}, "run_times": {"this_property": ["r²SCAN+SOC single point with band energies, 4 runs (8 atoms, 252 k-points): from 46 s (bands at 53 k-points) to 58 s (bands at 117 k-points) on 16 vCPUs (AMD EPYC), summing to 3.5 min.", "BoltzTraP2, band interpolation and Boltzmann transport (8 atoms, 8 bands, 310 irreducible k-points): 17 s on 4 vCPUs (AMD EPYC).", "BoltzTraP2, band interpolation and search for valleys (8 atoms, 8 bands, 310 irreducible k-points): 16 s on 4 vCPUs (AMD EPYC).", "Together these used 58 vCPU-minutes."]}}